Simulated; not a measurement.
{"formula": "KYSiS4", "space_group": "P2_1", "property": "piezoelectric response", "method": {"name": "r²SCAN, from the Berry phases and stresses of strained cells, the Born charges and the vibrations at Γ, at 0 K", "program": "dft", "known_error": "In our tests of r²SCAN on three crystals like wurtzite, d₃₃ was 2 to 20% from the measured one, and a soft crystal's coefficients, or those whose electrons' and atoms' parts largely cancel, can be much further off."}, "notes": ["The coefficients are the independent ones of one domain, in Voigt's notation, with x along a and y in the plane of a and b. e is for a held strain, and d for a free crystal. Both change sign in the inverted crystal.", "The remaining notes are on the crystal's structure and ground state.", "The gap in r²SCAN is typically 20 to 30% too narrow, by our tests."], "values": {"largest_longitudinal_e_C_per_m2": 0.27, "largest_longitudinal_d_pC_per_N": 4.1, "largest_shear_d_pC_per_N": 8.1, "size_of_hydrostatic_d_pC_per_N": 1.4, "largest_longitudinal_g_mV_m_per_N": 57.2, "largest_thickness_coupling_k2_percent": 1.1, "largest_shear_thickness_coupling_k2_percent": 1.0, "largest_clamped_film_e31f_C_per_m2": 0.17, "largest_harvesting_figure_GPa": 0.43, "e_C_per_m2": {"e14": -0.03, "e16": -0.07, "e21": 0.12, "e22": 0.27, "e23": -0.11, "e25": -0.02, "e34": -0.07, "e36": 0.03}, "d_pC_per_N": {"d14": -3.5, "d16": -3.9, "d21": 1.3, "d22": 4.1, "d23": -4.0, "d25": -0.7, "d34": -7.4, "d36": 1.7}, "elastic_constants_GPa": {"C11": 77.2, "C12": 14.8, "C13": 12.2, "C22": 70.4, "C23": 9.2, "C33": 40.0, "C44": 9.1, "C55": 12.6, "C66": 18.6, "C15": -8.8, "C25": 0.0, "C35": -1.0, "C46": -0.3}}, "structure": {"cell": {"a": 6.408, "b": 6.622, "c": 8.594, "beta": 107.49}, "sites": [["K", "2a", 0.232, 0, 0.4353], ["Y", "2a", 0.2702, 0.0217, 0.9499], ["Si", "2a", 0.2785, 0.4846, 0.1751], ["S", "2a", 0.0791, 0.4311, 0.9324], ["S", "2a", 0.0816, 0.4856, 0.3308], ["S", "2a", 0.4759, 0.7489, 0.2018], ["S", "2a", 0.4814, 0.7526, 0.7783]], "relaxed_in": "r²SCAN", "starting_structure": "a calculated one from the Materials Project"}, "ground_state": {"method": "r²SCAN", "program": "dft", "energy_above_hull_meV_per_atom": 0, "magnetic_order": "none"}, "notes_on_the_results": {"notes": ["The longitudinal e is largest in size along b, at +0.27 C/m². Of that, −0.14 comes from the electrons with the atoms held, and +0.41 from the atoms' shifts.", "A plate's most nearly longitudinal thickness vibration has a coupling k² of up to 1.1%, with the plate's normal along b. Along it, the static permittivity with the cell held is 10.8, and the stiffness against stretching is 70 GPa. A shear thickness vibration's k² is up to 1.0%, with the normal along (x, y, z) = (0.09, 0.78, 0.62). Its motion is along (x, y, z) = (0.02, −0.30, 0.95), with an e of 0.12 C/m² in size and a stiffness at zero field of 18.2 GPa. The static permittivity along that normal is 9.1.", "In a film that its substrate holds in the plane, the transverse coefficient e₃₁,f, which is the charge on its faces for a stretch in the plane, is up to 0.17 C/m² in size, with the film's normal along (x, y, z) = (−0.67, 0.55, 0.50). With that normal, e₃₁,f is +0.17 C/m² for a stretch along (x, y, z) = (0.58, 0.81, −0.10), against −0.03 for one across that. Of the +0.17, −0.05 comes from the electrons with the atoms held, and +0.22 from the atoms' shifts. The harvesting figure e₃₁,f²/ε is up to 0.43 GPa, with the normal along (x, y, z) = (−0.09, 0.34, 0.93), where e₃₁,f is 0.16 C/m² in size and the film's relative permittivity is 7.0.", "In size, the largest longitudinal d is 4.1 pC/N, along b. The largest voltage coefficient g of a plate with electrodes on its faces, which is d over the free crystal's permittivity, both along its normal, is 57.2 mV m/N, along (x, y, z) = (0.08, 0.45, 0.89). The largest shear coefficient of any cut is 8.1 pC/N in size, with the field along (x, y, z) = (0.13, 0.86, 0.49), and the shear in a plane that contains the field. The hydrostatic coefficient, which is the polarisation that an equal pressure on all sides gives, is 1.4 pC/N in size. For a field along the polar axis, in whichever sense gives the larger result, the least of the three principal strain coefficients is −4.0 pC/N."]}, "run_times": {"this_property": ["r²SCAN DFPT Γ-point phonons, permittivity and Born charges with their ground state (14 atoms, 30 k-points, further k-points of its own for the field's response): 45 s on 16 vCPUs (AMD EPYC).", "r²SCAN single point with Berry-phase polarisation, 9 runs (14 atoms, 48 k-points): 15 to 30 s each on 4 vCPUs (AMD EPYC), summing to 3.6 min.", "Together these used 26 vCPU-minutes."]}}